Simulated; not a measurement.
{"formula": "ZrZn", "space_group": "Pnma", "property": "Bader charges", "method": {"name": "r²SCAN, with Bader's analysis of the density", "program": "our DFT code", "known_error": "In our tests on over 100 crystals, our DFT code's and VASP's mean charges of an element differed by 0.01 e in the median, and by about 0.3 e at most, in perchlorates, where our DFT code's match a calculation with all the electrons."}, "notes": ["A Bader charge is not an oxidation state: in a salt it's usually smaller, and in an alloy it also counts how the atoms share the space.", "Our own script averages the atoms' charges, and gives any maximum of the density on a bond between two like atoms of a non-metal or metalloid to those atoms.", "Electrons between the atoms, as in an electride, count as an atom's unless the density has a maximum there."], "structure": {"cell": {"a": 5.969, "b": 4.403, "c": 5.67}, "sites": [["Zr", "4c", 0.1472, 0.25, 0.1301], ["Zn", "4c", 0.0686, 0.25, 0.6272]], "relaxed_in": "r²SCAN", "starting_structure": "a calculated one from the Alexandria database"}, "values": {"mean_charges_e": {"Zr": 1.12, "Zn": -1.12}, "mean_basin_volumes_Å3": {"Zr": 17.3, "Zn": 20.0}}, "ground_state": {"method": "r²SCAN", "program": "our DFT code", "energy_above_hull_meV_per_atom": 48, "magnetic_order": "none"}, "notes_on_the_results": {"notes": ["The remaining notes are on the crystal's structure and ground state.", "The crystal lies 48 meV per atom above another structure of this formula, a measured one (COD 1540230) in space group Pm-3m."]}, "run_times": {"this_property": ["Our DFT code, r²SCAN single point with Bader charges (8 atoms, 576 k-points): 30 s on 4 vCPUs (Intel Xeon)."]}}